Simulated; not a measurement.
{"title": "Selective deposition: binding and first reactions of WCl₅ [tungsten pentachloride] on bare Mo(110)", "notation": "A star marks what is bound to the surface.", "series": [{"series": "Selective deposition: WCl₅ [tungsten pentachloride] on each surface", "what_changes": "the surface"}, {"series": "Selective deposition: each precursor on bare Mo(110)", "what_changes": "the precursor"}], "method": {"slab": "The slab was cut from the bulk crystal, with 4 atomic layers. The lowest 2 are held at the bulk's places. For this record DFT relaxed all but the 32 held atoms of the slab's 64 (Mo₆₄), in a periodic cell of 10.89 by 10.89 Å at 109° (1.12 nm²) that is 25 Å high.", "dft": "Plane-wave PAW DFT, with a cutoff of 510 eV (around which the plane waves fade out), a 3×3 mesh of k-points centred on Γ, Gaussian smearing of 0.2 eV and a dipole correction. Each gas is one molecule in a box, at the same cutoff. Structures were converged on r²SCAN+rVV10's own forces, to 0.03 eV/Å unless a doubt says otherwise, by our optimiser, in which a learned potential only chooses the next point. Each energy is then a single point with a search for lower electronic states, magnetic ones included. The values in optB88-vdW, rev-vdW-DF2 and RPBE are such single points on r²SCAN+rVV10's structures, and not those methods' own minima or saddles. RPBE has no dispersion term, so can put a state that dispersion binds, as it does a large adsorbed molecule, far too high.", "search_for_poses": "Poses of the whole molecule were proposed by the learned potential PET-MAD-S 1.6.0 and another learned potential, from 208 starts and by brief heating. DFT relaxed 6 of the lowest. The bound state is the lowest that stayed whole, of those and of the reactions' own starts, and a lower one may exist.", "search_for_reactions": "The sorts of reaction were chosen by rule, from the molecule's groups and the face's sites. Each was searched with the potential PET-MAD (PET-MAD-S 1.6, learned from r²SCAN without spin), with D3(BJ) added, from many docked starts at a few sites of each kind and from the lowest poses, by climbing from half-made bonds and by driving them. DFT followed the likeliest paths of the likeliest sorts, going by their tops and by how firmly their products are held. A product is its own path's, and a lower one may lie at another site. A saddle has a negative curvature in DFT, and was followed down on both sides. No barrier was searched for between the gas, the bound state and a path's own start. A lower path, or another reaction altogether, may exist.", "warnings": "The optimiser's points go through the program's interface for dynamics, which can warn of a trajectory's energy whenever the search jumps to an unrelated structure. A real change of electronic state at a given structure shows against its single point, and is then listed as a doubt.", "states": "All of these are r²SCAN+rVV10's, unless a key names another method. An atom's number is its place in the cell, and a bonded neighbour is any atom within about 1.3 times the sum of the covalent radii, which at a saddle can be a mere contact. Energies count from the surface before the step, with any arriving gas far away. An imaginary wavenumber is from DFT's curvature along a direction that the optimiser's model gave, so its size is a lower limit. Atoms' moments are Hirshfeld's. Where a molecule has no bound empty level, its LUMO is a state of its box. A d band's centre is taken from 10 eV below the Fermi level to 5 eV above. The dipole is the whole cell's, and is positive where its positive end is on top. Positions are those of the molecule and the atoms that hold it, with the vacuum along +z."}, "known_errors": ["This method's transition states missed our check against measurements: r²SCAN+rVV10 put 18 of 19, mostly of small molecules on silicon and metals, lower against the gas than experiments do, and was off by 0.38 eV on average (76% of their mean size, or 3.7 decades in a rate at 250 °C), and rev-vdW-DF2 by 0.30 eV (59%). A second check judged r²SCAN+rVV10's mean errors by pass marks that we fixed beforehand. Its measurements are mostly of small molecules, and its desorptions mostly of weakly bound ones, near 200 K. The 55 free-energy barriers to desorption from metals were 22% off, mostly too high, which passes, but is no better than guessing one value for all (rev-vdW-DF2 was 30% off, mostly too low, and misses). Without Au and Ag r²SCAN+rVV10's error is 32%, which would miss. The 31 on bare oxides and graphite were 18% off, which passes (rev-vdW-DF2 was 29% off, and misses). The 20 prefactors of desorption were 1.5 decades off, mostly too high, which only just passes, but is no better than guessing one value for all. The 16 free-energy barriers to a first reaction on metals were 26% off, mostly too low, which misses (rev-vdW-DF2 was 26% off, mostly too low, and misses). The 14 free-energy barriers to a layer's decomposition on metals were 51% off, mostly too high, which misses, and is no better than guessing one value for all (rev-vdW-DF2 was 50% off, and misses). The worst was four times too high, in a perfect layer that left its fragments no free site, and 3 more layers gave no value. The 10 chances that a precursor reacts at a collision were 4.2 decades off, too high in 8, which misses, and is no better than guessing one value for all (rev-vdW-DF2 was 4.0 decades off, too high in 8, and misses). About half of those references are our estimates from the dose that saturates a face, whereas the calculation is for its best site. The 12 chances that H₂ or CH₄ reacts at a collision with a metal were 1.6 decades off, too high in 12, which passes (rev-vdW-DF2 was 1.0 decades off, too high in 10, and passes). The 43 full layers' densities were 27% off, which misses. On metals the outcome was right for 42 of 43 molecules that react on heating, and 18 of 27 that leave whole, which misses. Another 5 of its slowest cases hadn't ended. No rate was checked for a precursor of Mo, Ru or Hf, on a native oxide, or for any precursor on a layer.", "In r²SCAN+rVV10, 39 bound states moved by 0.02 eV on average (1% of the binding), and by 0.2 eV at most. The tops of 34 fastest reactions moved by 0.11 eV (11% of the barrier): four were lower by 0.1 to 0.5 eV, and three were higher, the worst by 0.8 and 1.2 eV. Once a slower reaction's top fell by 0.5 eV, which made it the fastest. Both searches share their potentials and their rules for sites, so they can miss the same path.", "Outside the rates, energies are electronic ones, extrapolated to no smearing, with no zero-point, thermal or entropy terms and no spin–orbit coupling. They hold for this slab and coverage, and the slab's size wasn't varied for this case.", "The face is one ideal slab, without steps, defects or impurities other than any that its description names, and it carries one such molecule in each cell.", "These are calculated steps on ideal slabs, and no forecast of whether or where a film grows, even where the methods agree. A rule that we built on such steps called 22 of 50 published cases of selective deposition rightly (44%), where always saying “no selectivity” gets 25."], "binding": {"value": {"quantity": "adsorption energy, which is negative where it binds. With its sign turned it's the barrier to desorption, if none lies in the way of adsorption", "eV": {"r²SCAN+rVV10": -6.05, "optB88-vdW": -5.56, "rev-vdW-DF2": -5.65, "RPBE": -3.54}, "agreement": "The slab's 3 methods with dispersion agree on the sign, and span 0.49 eV, or 8% of r²SCAN+rVV10's value. RPBE, without dispersion, has the same sign as r²SCAN+rVV10."}, "relaxed_poses_above_the_lowest_in_r²SCAN+rVV10_eV": "0.00 (it reacted), 1.28 (it reacted), 1.88 (it reacted), 1.95 (it reacted), 2.36, 2.36. These are the relaxations' own energies, before any search for a lower magnetic state.", "held_by": "4 bonds between its W and the face's Mo and 8 bonds between its Cl and the face's Mo", "shortest_distances_Å": {"its W to the face's Mo": 2.59, "its Cl to the face's Mo": 2.42}, "its_most_stretched_bond": "W–Cl, by 14%", "states": {"the surface alone": {"bonded_neighbours_Å": {"Mo50": "10 Mo at 2.65 to 3.15", "Mo54": "10 Mo at 2.65 to 3.14"}, "bader_charges_e": {"Mo50": -0.07, "Mo54": -0.07}, "work_function_eV": 4.74, "d_band_centres_from_the_fermi_level_eV": {"Mo50": -0.34, "Mo54": -0.34}, "dipole_e_Å": 0.08}, "the free molecule": {"bonded_neighbours_Å": {"W65": "Cl70 2.23, Cl69 2.23, Cl67 2.24, Cl68 2.31, Cl66 2.31"}, "bader_charges_e": {"W65": 2.25}, "moments_muB": {"molecule": 1.0, "W65": 0.74}, "homo_lumo_gap_eV": {"r²SCAN+rVV10": 0.53}}, "the bound molecule": {"bonded_neighbours_Å": {"Mo50": "Cl69 2.52, W65 2.59, 10 Mo at 2.64 to 3.19", "Mo54": "Cl70 2.52, W65 2.59, 10 Mo at 2.64 to 3.19", "W65": "Cl67 2.39, Cl68 2.46, Cl66 2.46, Cl70 2.54, Cl69 2.55, Mo50 2.59, Mo54 2.59, Mo49 3.32, Mo55 3.32"}, "bader_charges_e": {"Mo50": 0.15, "Mo54": 0.15, "W65": 1.28, "sum over the atoms from the gas": -1.69}, "moments_muB": {"cell": 0.55, "Mo50": -0.07, "Mo54": -0.07, "W65": 0.56}, "work_function_eV": 5.43, "dipole_e_Å": -0.38}}, "vibrations": {"method": "r²SCAN+rVV10, harmonic, with imaginary wavenumbers written as negative", "moving_atoms": "Cl5W", "zero_point_energy_less_the_reactants_eV": 0.01, "wavenumbers_per_cm": [317, 276, 276, 245, 243, 241, 236, 169, 151, 137, 125, 114, 110, 100, 66, 57, 47, 34]}, "positions_Å": "Mo49 3.61 5.13 12.71; Mo50 2.69 7.68 12.57; Mo51 1.75 10.29 12.62; Mo53 6.42 5.12 12.62; Mo54 5.48 7.72 12.57; Mo55 4.56 10.27 12.71; Mo58 8.23 7.68 12.62; Mo62 -0.06 7.72 12.62; W65 4.08 7.70 14.76; Cl66 4.74 10.04 15.11; Cl67 4.08 7.70 17.15; Cl68 3.43 5.36 15.12; Cl69 1.68 8.54 14.71; Cl70 6.48 6.86 14.72"}, "reactions": [{"sort": "a reaction in which its W–Cl bond parts", "equation": "WCl₅ → WCl* + Cl* + Cl* + Cl* + Cl*", "reacting_bonds": {"where_the_path's_search_began": "as in a pose that reacted while it was relaxed", "bonds_to_break": ["W65–Cl67"], "pairs_that_the_search_drew_together": ["W65–Mo55", "Cl67–Mo63"], "bonds_free_to_break_or_stay": ["W65–Cl68", "W65–Cl70", "W65–Cl66"]}, "outcome": "No barrier was found along this path. DFT followed it downhill to the reacted state. It starts 0.61 eV below the reactants apart, with the gas's nearest atom 4.2 Å from one of the surface's.", "values": [{"quantity": "reaction energy with all the products on the surface, from the reactants apart", "eV": {"r²SCAN+rVV10": -8.46, "optB88-vdW": -7.73, "rev-vdW-DF2": -7.86, "RPBE": -5.58}, "agreement": "The slab's 3 methods with dispersion agree on the sign, and span 0.73 eV, or 9% of r²SCAN+rVV10's value. RPBE, without dispersion, has the same sign as r²SCAN+rVV10."}], "states": [{"state": "the path's start", "is": "no minimum, but the point from which DFT's free relaxation began, as the potential's search placed it", "energy_eV": -0.61, "lengths_Å": {"W65–Cl67": 2.3, "W65–Mo55": 4.97, "Cl67–Mo63": 4.61, "W65–Cl68": 2.3, "W65–Cl70": 2.3, "W65–Cl66": 2.3}}, {"state": "the path's end", "is": "a minimum", "energy_eV": -8.46, "lengths_Å": {"W65–Cl67": 3.57, "W65–Mo55": 2.46, "Cl67–Mo63": 2.47, "W65–Cl68": 3.57, "W65–Cl70": 3.57, "W65–Cl66": 3.58}, "bonded_neighbours_Å": {"Mo55": "W65 2.46, 10 Mo at 2.65 to 3.20", "Mo63": "Cl67 2.47, 10 Mo at 2.62 to 3.16", "W65": "Cl69 2.29, Mo55 2.46, Mo50 2.47, Mo51 2.68, Mo54 2.68", "Cl66": "Mo53 2.47, Mo49 2.54, Mo54 2.59", "Cl67": "Mo63 2.47, Mo62 2.54, Mo51 2.59", "Cl68": "Mo52 2.47, Mo56 2.54, Mo51 2.60", "Cl70": "Mo58 2.47, Mo59 2.54, Mo54 2.60"}, "bader_charges_e": {"Mo55": 0.01, "Mo63": 0.15, "W65": 0.46, "Cl66": -0.62, "Cl67": -0.62, "Cl68": -0.62, "Cl70": -0.62, "sum over the atoms from the gas": -2.6}, "work_function_eV": 5.02, "dipole_e_Å": -0.14, "other_bonds_since_the_reactants": "Mo49–Cl66, Mo50–W65, Mo51–W65, Mo51–Cl67, Mo51–Cl68, Mo52–Cl68, Mo53–Cl66, Mo54–W65 and 6 more formed"}], "positions_Å": {"the path's end": "Mo49 3.64 5.16 12.65; Mo50 2.71 7.68 12.56; Mo51 1.85 10.24 12.88; Mo52 0.80 12.91 12.58; Mo53 6.46 5.06 12.58; Mo54 5.41 7.72 12.88; Mo55 4.55 10.29 12.56; Mo56 3.62 12.81 12.65; Mo58 8.27 7.62 12.58; Mo59 7.24 10.25 12.65; Mo62 0.02 7.72 12.65; Mo63 -1.02 10.35 12.58; W65 3.63 8.99 14.43; Cl66 5.18 5.77 14.57; Cl67 0.08 9.37 14.57; Cl68 2.08 12.20 14.57; Cl69 3.64 8.99 16.73; Cl70 7.18 8.59 14.57"}}, {"sort": "scission of its W–Cl bond", "equation": "WCl₅ → WCl₄* + Cl*", "reacting_bonds": {"where_the_path's_search_began": "with only the ligand brought to a Mo atom bonded to ten Mo", "bonds_to_break": ["W65–Cl70"], "pairs_that_the_search_drew_together": ["Cl70–Mo54"]}, "outcome": "One saddle was found on the path. The product has a lower form, which a learned potential found and DFT relaxed, and the way to it wasn't calculated. The reaction energy is that form's.", "doubts": ["Some of these results are doubtful; see the notes after them."], "values": [{"quantity": "barrier, from the bound molecule to the highest saddle", "eV": {"r²SCAN+rVV10": 0.02, "optB88-vdW": 0.03, "rev-vdW-DF2": 0.03, "RPBE": 0.03}, "agreement": "The slab's 3 methods with dispersion span 0.01 eV."}, {"quantity": "energy of the highest saddle, from the reactants apart", "eV": {"r²SCAN+rVV10": -6.03, "optB88-vdW": -5.53, "rev-vdW-DF2": -5.63, "RPBE": -3.51}, "agreement": "The slab's 3 methods with dispersion agree on the sign, and span 0.50 eV, or 8% of r²SCAN+rVV10's value. RPBE, without dispersion, has the same sign as r²SCAN+rVV10."}, {"quantity": "reaction energy with all the products on the surface, from the reactants apart", "eV": {"r²SCAN+rVV10": -7.26, "optB88-vdW": -6.68, "rev-vdW-DF2": -6.81, "RPBE": -4.48}, "agreement": "The slab's 3 methods with dispersion agree on the sign, and span 0.58 eV, or 8% of r²SCAN+rVV10's value. RPBE, without dispersion, has the same sign as r²SCAN+rVV10."}], "notes": ["In the potential, 15 of the 19 paths that were found reached the product with no saddle."], "states": [{"state": "the saddle", "is": "a saddle", "energy_eV": -6.03, "lengths_Å": {"W65–Cl70": 2.82, "Cl70–Mo54": 2.5}, "imaginary_wavenumber_per_cm": 58, "bonded_neighbours_Å": {"Mo54": "Cl70 2.50, W65 2.56, 10 Mo at 2.67 to 3.20", "W65": "Cl67 2.38, Cl66 2.43, Cl69 2.48, Cl68 2.49, Cl70 2.82, Mo54 2.56, Mo50 2.61, Mo55 3.16", "Cl70": "Mo54 2.50, Mo53 2.64, Mo58 2.65, W65 2.82"}, "bader_charges_e": {"Mo54": 0.17, "W65": 1.24, "Cl70": -0.62, "sum over the atoms from the gas": -1.74}, "moments_muB": {"cell": 0.52, "Mo54": -0.08, "W65": 0.53, "Cl70": 0.01}, "work_function_eV": 5.34, "dipole_e_Å": -0.32, "other_bonds_since_the_reactants": "Mo49–Cl68, Mo50–W65, Mo50–Cl69, Mo51–Cl69, Mo53–Cl70, Mo55–W65, Mo55–Cl66, Mo58–Cl70 and 1 more formed"}, {"state": "the settled product", "bonded_neighbours_Å": {"Mo54": "Cl67 2.61, 10 Mo at 2.66 to 3.16, W65 3.00", "W65": "Cl67 2.37, Cl69 2.40, Cl66 2.56, Cl68 2.60, Mo50 2.55, Mo55 2.60, Mo51 2.92, Mo54 3.00", "Cl70": "Mo57 2.45, Mo53 2.58, Mo58 2.59"}, "bader_charges_e": {"Mo54": 0.27, "W65": 0.9, "Cl70": -0.64}, "work_function_eV": 4.48, "dipole_e_Å": 0.21}], "notes_on_the_results": {"doubts": ["Another proposed path, which might be lower, came to nothing in DFT. It reacted in another way first."]}}], "rates": {"about": "Rates are by transition-state theory, from each named method's energies on r²SCAN+rVV10's structures, with a value for each temperature. The spread is the range of the methods' logarithms. rev-vdW-DF2 and optB88-vdW are close kin, so their agreement shows little. Gases are ideal, with their translation, rigid rotation, symmetry number and spin. Calculated vibrations are r²SCAN+rVV10's harmonic ones, of the whole molecule and of the surface's light atoms that it engages. A small imaginary one counts as real, and any under 50 cm⁻¹ is raised to that. Estimated vibrations come from a rule of ours, which turns a gas's rigid motions into soft vibrations and is fitted to calculated ones, so their prefactors are only typical ones. On 919 calculated states, most of them outside that fit, it misses the free energy's thermal part by 12% on average (about 13-fold in a rate at 280 °C), and by far more with bulky ligands, so it's shifted to match a like calculated state where there is one. Every site is taken to cover 0.2 nm², to match the calculated one, to ignore its neighbours and to trap each molecule that strikes it while it's empty. Desorption follows from that by detailed balance. “At once” marks a constant over kT/h, about 10¹³ s⁻¹, where this theory fails and no spread is given. A reaction's rate is how fast an unreacted site is converted for good, if that were its only reaction. A product can fall back until its by-product leaves, or until a further step uses it up, which is assumed to take a second. Only the time that a site spends unreacted is counted, so a rate can exceed that step's. A reaction with no barrier, whose product lies below the bound molecule, is taken straight from the gas, with no wait as that molecule, so its rate is an upper limit. The rate includes the wait for a molecule, so it can't exceed the collisions, and methods that all reach that limit may still differ on the barrier. Tunnelling, other conformers and a weakly bound molecule's free gliding are left out, so the spread isn't the whole error. These are single steps on an ideal face, and not rates of growth.", "celsius": [150, 250, 350, 450], "gas_pressure_Pa": 10, "log10_collisions_with_a_site_per_second": [4.1, 4.1, 4.0, 4.0], "the_whole_molecule": {"vibrations": "calculated", "entropy_of_adsorption_J_per_mol_K_at_250_C_and_1_bar": -194, "desorption": {"log10_prefactor_per_second_at_250_C": 18.0, "arrhenius_activation_energy_eV_at_250_C": {"r²SCAN+rVV10": 5.95, "rev-vdW-DF2": 5.55, "optB88-vdW": 5.46}, "log10_rate_constant_per_second": {"r²SCAN+rVV10": [-52.9, -39.3, -30.1, -23.5], "rev-vdW-DF2": [-48.1, -35.4, -26.9, -20.7], "optB88-vdW": [-47.0, -34.6, -26.2, -20.1], "spread": [5.9, 4.7, 3.9, 3.4]}}, "log10_share_of_sites_taken_if_it_did_not_react": {"r²SCAN+rVV10": [0.0, 0.0, 0.0, 0.0], "rev-vdW-DF2": [0.0, 0.0, 0.0, 0.0], "optB88-vdW": [0.0, 0.0, 0.0, 0.0], "spread": [0.0, 0.0, 0.0, 0.0]}}, "reactions": [{"equation": "WCl₅ → WCl* + Cl* + Cl* + Cl* + Cl*", "note": "No barrier was found on the path to its product, so its rate is an upper limit.", "vibrations": "calculated", "log10_chance_that_a_colliding_molecule_reacts_before_it_leaves": {"r²SCAN+rVV10": [0.0, 0.0, 0.0, 0.0], "rev-vdW-DF2": [0.0, 0.0, 0.0, 0.0], "optB88-vdW": [0.0, 0.0, 0.0, 0.0], "spread": [0.0, 0.0, 0.0, 0.0]}, "log10_rate_per_site_per_second_if_it_were_the_only_reaction": {"r²SCAN+rVV10": [4.1, 4.1, 4.0, 4.0], "rev-vdW-DF2": [4.1, 4.1, 4.0, 4.0], "optB88-vdW": [4.1, 4.1, 4.0, 4.0], "spread": [0.0, 0.0, 0.0, 0.0]}}, {"equation": "WCl₅ → WCl₄* + Cl*", "vibrations": "calculated and estimated", "over_its_transition_state_from_the_bound_molecule": {"log10_prefactor_per_second_at_250_C": 12.2, "log10_rate_constant_per_second": {"r²SCAN+rVV10": [11.4, 11.5, 11.6, 11.7], "rev-vdW-DF2": [11.3, 11.5, 11.6, 11.7], "optB88-vdW": [11.3, 11.4, 11.6, 11.7], "spread": [0.1, 0.1, 0.0, 0.0]}}, "log10_rate_per_site_per_second_if_it_were_the_only_reaction": {"r²SCAN+rVV10": [4.1, 4.1, 4.0, 4.0], "rev-vdW-DF2": [4.1, 4.1, 4.0, 4.0], "optB88-vdW": [4.1, 4.1, 4.0, 4.0], "spread": [0.0, 0.0, 0.0, 0.0]}}]}, "run_times": ["placing of the adsorbate's starts, by geometry alone: 2 s on 4 vCPUs (Intel Xeon).", "relaxations with a learned potential, and not DFT, 2 runs (70 atoms): 1 to 19 s each on one shared H100.", "anneals by molecular dynamics, and relaxations with a learned potential, and not DFT, 4 runs (70 atoms): 38 to 64 s each on one shared H100.", "search for poses with the learned potential PET-MAD-S 1.6.0 and D3 (70 atoms): 478 s on 16 vCPUs (AMD EPYC).", "r²SCAN+rVV10 relaxation, with the learned potential PET-MAD choosing the steps, 3 runs (64 to 70 atoms): 94 to 1,448 s each on 16 vCPUs (AMD EPYC, Intel Xeon).", "r²SCAN+rVV10 single point, with a search for lower electronic states, 3 runs (64 to 70 atoms): 466 to 2,208 s each on 16 vCPUs (AMD EPYC, Intel Xeon).", "r²SCAN+rVV10 relaxation of a molecule in the DFT code, with the learned potential PET-MAD choosing the steps (6 atoms): 146 s on 8 vCPUs (AMD EPYC).", "r²SCAN+rVV10 single point of a molecule in the DFT code, with a search for lower electronic states (6 atoms): 61 s on 8 vCPUs (AMD EPYC).", "r²SCAN+rVV10 relaxation, with the learned potential PET-MAD choosing the steps, 6 runs (70 atoms): 505 to 1,052 s each on 32 vCPUs (AMD EPYC, Intel Xeon).", "r²SCAN+rVV10 single point, with a search for lower electronic states, 9 runs (70 atoms): 244 to 1,127 s each on 32 vCPUs (AMD EPYC, Intel Xeon).", "search for the step's paths with the learned potential PET-MAD and D3(BJ) (70 atoms): 516 s on 32 vCPUs (AMD EPYC).", "r²SCAN+rVV10 search for saddles and their ends in the DFT code, with the learned potential PET-MAD choosing the steps, 3 runs (70 atoms): 9,115 to 54,770 s each on 32 vCPUs (Intel Xeon).", "rev-vdW-DF2 single point, with a search for lower electronic states, 3 runs (64 to 70 atoms): 304 to 1,076 s each on 16 vCPUs (AMD EPYC, Intel Xeon).", "optB88-vdW single point, with a search for lower electronic states, 3 runs (64 to 70 atoms): 311 to 651 s each on 16 vCPUs (AMD EPYC, Intel Xeon).", "RPBE single point, with a search for lower electronic states, 3 runs (64 to 70 atoms): 342 to 1,042 s each on 16 vCPUs (AMD EPYC, Intel Xeon).", "rev-vdW-DF2 single point of a molecule in the DFT code, with a search for lower electronic states (6 atoms): 58 s on 8 vCPUs (AMD EPYC).", "optB88-vdW single point of a molecule in the DFT code, with a search for lower electronic states (6 atoms): 58 s on 8 vCPUs (AMD EPYC).", "RPBE single point of a molecule in the DFT code, with a search for lower electronic states (6 atoms): 73 s on 8 vCPUs (Intel Xeon).", "rev-vdW-DF2 single points on 3 structures in the DFT code, with a search for lower electronic states, 2 runs (70 atoms): 594 to 1,625 s each on 32 vCPUs (Intel Xeon).", "optB88-vdW single points on 3 structures in the DFT code, with a search for lower electronic states, 2 runs (70 atoms): 433 to 1,226 s each on 32 vCPUs (AMD EPYC, Intel Xeon).", "RPBE single points on 3 structures in the DFT code, with a search for lower electronic states, 2 runs (70 atoms): 381 to 1,799 s each on 32 vCPUs (AMD EPYC, Intel Xeon).", "r²SCAN+rVV10 force constants by finite differences in the DFT code, 2 runs (70 atoms): 826 to 1,300 s each on 32 vCPUs (AMD EPYC, Intel Xeon).", "r²SCAN+rVV10 force constants by finite differences in the DFT code (6 atoms): 308 s on 8 vCPUs (AMD EPYC).", "rev-vdW-DF2 single point, with a search for lower electronic states (70 atoms): 389 s on 32 vCPUs (Intel Xeon).", "optB88-vdW single point, with a search for lower electronic states (70 atoms): 199 s on 32 vCPUs (AMD EPYC).", "RPBE single point, with a search for lower electronic states (70 atoms): 303 s on 32 vCPUs (AMD EPYC).", "r²SCAN+rVV10 force constants by finite differences in the DFT code, 2 runs (70 atoms): 2,255 to 2,670 s each on 16 vCPUs (Intel Xeon)."]}